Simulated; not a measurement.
{"formula": "CsMnPuF6", "space_group": "P312", "property": "relaxed structure and formation energy", "method": {"name": "r²SCAN+U (U = 1.7 eV on Mn)", "program": "dft", "known_error": "On oxides and halides with a U in our tests, it missed measured formation enthalpies by 0.03 eV per atom and volumes by 1% on average."}, "notes": ["A learned potential took the relaxation's first steps, and DFT finished it. No distortion of lower symmetry was looked for, except any that an order of spins or orbitals brings, so the crystal may be unstable against one.", "The values with spin–orbit coupling rest on a further run, with no atom moved and the spins started along c. All the others leave it out. With Pa to Cm we haven't tested the coupling's effect on the formation energy against measurement, and it can differ much between functionals and between programs.", "The hull is built from a list of measured and predicted phases of these elements, in the same method. Most of those were relaxed by a learned potential and then loosely by DFT, which in a few left the potential's cell as it was.", "The energies of the metals with a U, and of O₂, F₂ and Cl₂, each have a shift that is fitted to measured formation enthalpies.", "In our tests on fluorides of Cr and Co, the method favoured the metal's higher valence by about 0.2 eV per metal atom, which bears on the energy above the hull.", "The density takes Pu's mass number as 244.", "The formation energy is relative to bcc Cs, Mn's fitted energy, distorted δ-Pu (not its usual form, antiferromagnetic in r²SCAN, unlike the real metal) and F₂'s fitted energy.", "Our list of phases has no other structure of this formula, so none was compared.", "A partly filled 5f shell has several states in r²SCAN, and a calculation can end in one that is up to 0.1 eV per atom above the lowest, with another gap and another ranking of the magnetic orders.", "The moments on plutonium are the spins alone, without the orbital moment, which opposes the spin and is usually as large or larger. The real moments on plutonium, and their order, may be quite different, or they may vanish. With five 5f electrons plutonium's real moment is about 1 μB at most, and with six it is zero, so a larger spin here doesn't mean a larger real moment.", "Plutonium has no stable isotope, so this crystal is radioactive.", "With spin–orbit coupling a gap in r²SCAN+U is usually too narrow, so it needn't be nearer the real one than the gap without.", "r²SCAN+U can choose the wrong magnetic order, or give one to a crystal that really has none."], "caution": "Some of these results are doubtful; see the notes after them.", "values": {"formation_energy_eV_per_atom": -3.423, "energy_above_hull_meV_per_atom": 126, "band_gap_eV": 1.27, "gap_is_direct": true, "least_direct_gap_eV": 1.27, "density_g_per_cm3": 4.6, "volume_Å3_per_atom": 21.9, "magnetic_order": "ferrimagnetic", "kind_of_order_is_decided_in_this_method": true, "net_moment_μB_per_formula_unit": 0.0, "formation_energy_with_spin_orbit_eV_per_atom": -3.41, "band_gap_with_spin_orbit_eV": 1.12, "dimensions_of_bonding": 3, "is_polar": false, "nearest_neighbours_Å": {"Mn–F": 2.13, "Pu–F": 2.29, "Cs–F": 3.04}, "neighbours": {"Cs": "6 F at 3.04 Å [CsF₆ octahedron, angles 83 to 99°]", "Mn": "6 F at 2.13 Å [MnF₆ octahedron, angles 79 to 96°]", "Pu": "6 F at 2.29 Å [PuF₆ octahedron, angles 73 to 97°]", "F": "1 Mn at 2.13 Å, 1 Pu at 2.29 Å and 1 Cs at 3.04 Å"}, "shortest_distances_of_other_pairs_Å": {"Mn–Pu": 3.49}, "lowest_mixture_of_other_formulas": [{"formula": "CsMnF3", "space_group": "P6_3/mmc", "share_of_atoms": 0.556, "formation_energy_eV_per_atom": -3.022, "structure_is_from": "the Materials Project"}, {"formula": "PuF3", "space_group": "P6_3cm", "share_of_atoms": 0.444, "formation_energy_eV_per_atom": -4.209, "structure_is_by_analogy": true}], "energy_above_that_mixture_meV_per_atom": 126}, "structure": {"cell": {"a": 6.043, "c": 6.232}, "sites": [["Cs", "1a", 0, 0, 0], ["Mn", "1d", "1/3", "2/3", 0.5], ["Pu", "1f", "2/3", "1/3", 0.5], ["F", "6l", 0.0192, 0.3947, 0.6876]], "relaxed_in": "r²SCAN+U (U = 1.7 eV on Mn)", "before_relaxation": {"source": "a calculated one from the Alexandria database", "space_group": "P312", "cell": {"a": 6.109, "c": 6.255}, "sites": [["Cs", "1a", 0, 0, 0], ["Mn", "1d", "1/3", "2/3", 0.5], ["Pu", "1f", "2/3", "1/3", 0.5], ["F", "6l", 0.0165, 0.3945, 0.6877]]}}, "notes_on_the_results": {"notes": ["Through its 6 F, Mn shares edges with 3 Pu. Through its 6 F, Pu shares edges with 3 Mn. That count leaves out Cs.", "A distortion to a lower symmetry shifts atoms by up to 0.04 Å, which is averaged out in the structure that is given. Before that averaging, Pu has 6 F (2 at 2.28, 2 at 2.29 and 2 at 2.31 Å).", "Occupations of the d shells' natural orbitals, out of 1 for each spin, with U = 1.7 eV on Mn: Mn, majority 1.00 × 3, 0.99 × 2 and minority 0.07 × 2, 0.03, 0.02 × 2.", "The band gap is direct, at M. Both edges of the gap belong to the spin of the negative moments. r²SCAN puts the filled 5f levels of plutonium too high and the empty ones too low, so the real gap may be much wider than r²SCAN's, as it was by 1.5 to 2 eV in our tests of three dioxides."]}, "run_times": {"relaxation_and_ground_state": ["The learned potential PET-OMat, first guess at the structure, which DFT may not use (9 atoms): 11 s on 4 vCPUs (AMD EPYC).", "r²SCAN+U single point, 14 runs (spin-polarised): from 31 s (9 atoms, 4×4×4 k-mesh, light settings) to 5.8 min (18 atoms, 75 k-points, light settings) on 4 vCPUs (Intel Xeon), summing to 19 min.", "r²SCAN+U single point, 14 runs (spin-polarised): from 42 s (9 atoms, 180 k-points) to 7.9 min (36 atoms, 48 k-points, light settings) on 16 vCPUs (Intel Xeon), summing to 32 min.", "r²SCAN+U search for the lowest filling of the orbitals (9 atoms, 3×3×3 k-mesh, spin-polarised, light settings): 5.1 min on 4 vCPUs (Intel Xeon).", "r²SCAN+U relaxation, 6 runs (spin-polarised): from 80 s (9 atoms, 6×6×6 k-mesh, 5 steps) to 3.4 min (9 atoms, 8×8×8 k-mesh, 6 steps) on 16 vCPUs (Intel Xeon), summing to 14 min.", "r²SCAN+U single point with band energies, 2 runs (9 atoms, 180 k-points, spin-polarised): 39 s (bands at 27 k-points) and 64 s (bands at 111 k-points) on 16 vCPUs (Intel Xeon).", "r²SCAN+U single point with band energies (9 atoms, 36 k-points, bands at 15 k-points, spin-polarised): 68 s on 4 vCPUs (Intel Xeon).", "r²SCAN+U+SOC single point with band energies, 2 runs (9 atoms, 36 k-points): 1.9 min (bands at 15 k-points) and 5.2 min (with a search for the band edges over many further k-points) on 16 vCPUs (Intel Xeon).", "Together these used 16 vCPU-hours."]}}